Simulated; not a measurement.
{"formula": "Cs3RbCd2H8", "space_group": "P-3m1", "property": "orbital make-up of the electronic states", "method": {"name": "r²SCAN, with Löwdin's projections of the states", "program": "our DFT code", "known_error": "In our tests on 61 crystals, our DFT code and VASP agreed within 0.05 eV on a centre and 1 point on a share nine times in ten, but another choice of orbitals often changes a share by 10 to 60% of itself, and typically moves a centre by 0.1 eV, or by 0.3 for an early metal's d and 0.7 for a metal's p."}, "notes": ["Our DFT code projects the states on free atoms' orbitals, made orthogonal by Löwdin's method, and our own script averages over energy, so counts and shares are approximate.", "A shell's centre is the mean energy of the middle 80% of its filled states, over all its element's atoms, and its marks are the means around their 10% and 90% points. Its count includes its share of the bonds, so a formally empty shell has one too.", "In our tests against measurement (in arXiv:1505.05245 and arXiv:2007.11150), r²SCAN put the d states of Zn and Cd 1.6 to 3.2 eV too high.", "The shares of the highest filled and the lowest empty state are means over any states that are degenerate with them. Those within 0.3 eV can differ, since a flatter band nearby can outweigh that state.", "The empty d shell of Cs isn't projected on, so the other atoms' shares take in part of that weight.", "These states are calculated without spin–orbit coupling, which would split Cs 5p and Rb 4p.", "The remaining notes are on the crystal's structure and ground state.", "The gap in r²SCAN is typically 20 to 30% too narrow, by our tests."], "caution": "Some of these results are doubtful; see the notes after them.", "values": {"filled_shells": {"Cs 5p": {"electrons_per_atom": 6.0, "centre_eV": -7.84, "lower_mark_eV": -8.0, "upper_mark_eV": -7.7}, "Rb 4p": {"electrons_per_atom": 6.0, "centre_eV": -10.29, "lower_mark_eV": -10.3, "upper_mark_eV": -10.2}, "Cd 4d": {"electrons_per_atom": 10.0, "centre_eV": -6.64, "lower_mark_eV": -6.8, "upper_mark_eV": -6.1}, "H 1s": {"electrons_per_atom": 1.6, "centre_eV": -1.08, "lower_mark_eV": -4.7, "upper_mark_eV": -0.3}}, "shares_within_0.3_eV_of_the_valence_band_top_percent": {"H 1s": 85, "Cd 4d": 5, "the rest": 10}, "shares_within_0.3_eV_of_the_conduction_band_bottom_percent": {"H 1s": 3, "the rest": 97}, "shares_of_the_highest_filled_state_percent": {"H 1s": 86, "Cd 4d": 5, "the rest": 9}, "shares_of_the_lowest_empty_state_percent": {"H 1s": 1, "the rest": 99}}, "structure": {"cell": {"a": 6.624, "c": 8.69}, "sites": [["Cs", "1a", 0, 0, 0], ["Cs", "2d", "1/3", "2/3", 0.3201], ["Rb", "1b", 0, 0, 0.5], ["Cd", "2d", "1/3", "2/3", 0.7792], ["H", "2d", "1/3", "2/3", 0.9847], ["H", "6i", 0.1847, 0.8153, 0.6982]], "relaxed_in": "r²SCAN", "starting_structure": "a calculated one from the Alexandria database"}, "ground_state": {"method": "r²SCAN", "program": "our DFT code", "energy_above_hull_meV_per_atom": 23, "magnetic_order": "none"}, "notes_on_the_results": {"notes": ["Energies are from the valence-band top, and states are counted down to −12 eV, or −17 for Cs 5p, Rb 4p and Cd 4d. A shell may have gaps between its marks, so its centre is a mean and needn't be a level. Weight in a distant band can pull a mark far out, and the centre too.", "The highest energy at which Cs 5p holds most of the states is −7.63 eV, and the next band begins 0.75 eV above that. The highest energy at which Rb 4p holds most of the states is −10.23 eV, and the next band begins 2.10 eV above that.", "The rest of the states lies in shells that aren't named, such as most elements' outer s, or in no orbital, as between the atoms. At the conduction-band bottom it is so large that the named shells are a poor description. Most metals' empty p shells aren't projected on, so their neighbours' counts and shares take in part of that weight."]}, "run_times": {"this_property": ["Our DFT code, r²SCAN single point with density of states (14 atoms, 75 k-points, 700-point k-mesh for the density of states): 8 s on 16 vCPUs (AMD EPYC)."]}}